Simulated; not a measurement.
{"formula": "NiZr2Te4", "space_group": "Cm", "property": "band gap", "method": {"name": "HSE06, without phonons or spin–orbit coupling, but for the values that name the coupling", "program": "dft", "known_error": "In our tests HSE06 closed several narrow gaps, of up to 0.3 eV, and an optical one of 0.75 eV. A zero can also be false where the real crystal has a lower symmetry."}, "notes": ["The calculation keeps the crystal's symmetry, so it could miss a gap that needs orbitals or charges to order, or atoms to pair."], "structure": {"cell": {"a": 14.677, "b": 4.05, "c": 6.944, "beta": 118.05}, "sites": [["Ni", "2a", 0, 0, 0], ["Zr", "2a", 0.1682, 0, 0.4902], ["Zr", "2a", 0.6539, 0, 0.9983], ["Te", "2a", 0.0279, 0, 0.6788], ["Te", "2a", 0.2977, 0, 0.2898], ["Te", "2a", 0.524, 0, 0.2121], ["Te", "2a", 0.798, 0, 0.7998]], "relaxed_in": "r²SCAN+rVV10", "starting_structure": "a calculated one, made by putting other elements into a structure from the Materials Project or the Crystallography Open Database and relaxing it with the learned potential PET-OMat"}, "values": {"band_gap_eV": 0.0, "band_gap_with_spin_orbit_eV": 0.0}, "ground_state": {"method": "r²SCAN+rVV10", "program": "dft", "energy_above_hull_meV_per_atom": 26, "band_gap_eV": 0.0, "band_gap_with_spin_orbit_eV": 0.0, "magnetic_order": "none"}, "notes_on_the_results": {"notes": ["The valence and conduction bands overlap, by at least 0.30 eV.", "When HSE06 is made self-consistent with spin–orbit coupling, any gap is still under 0.05 eV."]}, "run_times": {"this_property": ["HSE06 single point with band energies (7 atoms, 108 k-points, bands at 6 k-points): 35 s on 16 vCPUs (AMD EPYC).", "HSE06 single point (7 atoms, 108 k-points): 19 s on 16 vCPUs (AMD EPYC).", "HSE06+SOC single point with band energies (7 atoms, 108 k-points, bands at 2 k-points): 2.6 min on 32 vCPUs (AMD EPYC).", "Together these used 97 vCPU-minutes."]}}